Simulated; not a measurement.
{"formula": "Zr7N8", "space_group": "P-1", "property": "band gap", "method": {"name": "HSE06, without phonons or spin–orbit coupling", "program": "dft", "known_error": "In our tests HSE06 closed several narrow gaps, of up to 0.3 eV, and an optical one of 0.75 eV. A zero can also be false where the real crystal has a lower symmetry."}, "notes": ["The calculation keeps the crystal's symmetry, so it could miss a gap that needs orbitals or charges to order, or atoms to pair."], "values": {"band_gap_eV": 0.0}, "structure": {"cell": {"a": 5.576, "b": 5.594, "c": 6.462, "alpha": 89.96, "beta": 106.94, "gamma": 99.75}, "sites": [["Zr", "1a", 0, 0, 0], ["Zr", "2i", 0.0051, 0.4983, 0.2576], ["Zr", "2i", 0.4789, 0.2492, 0.8664], ["Zr", "2i", 0.4931, 0.2361, 0.3766], ["N", "2i", 0.2492, 0.3765, 0.0651], ["N", "2i", 0.2594, 0.393, 0.5634], ["N", "2i", 0.2613, 0.8646, 0.3042], ["N", "2i", 0.2634, 0.8689, 0.8275]], "relaxed_in": "r²SCAN", "starting_structure": "a calculated one from the Open Quantum Materials Database"}, "ground_state": {"method": "r²SCAN", "program": "dft", "energy_above_hull_meV_per_atom": 3, "band_gap_eV": 0.0, "magnetic_order": "none"}, "run_times": {"this_property": ["HSE06 single point with band energies (15 atoms, 100 k-points, bands at 9 k-points): 6.1 min on 16 vCPUs (AMD EPYC)."]}}